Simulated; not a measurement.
{"formula": "HfTiF6", "space_group": "R-3m", "property": "lattice thermal conductivity", "of": {"temperature_K": 600}, "method": {"name": "the phonons' Boltzmann equation with three-phonon, four-phonon and isotope scattering but none by spins, and wave-like tunnelling between branches, on forces from r²SCAN+U", "program": "The DFT code, phono3py 4.13 and FourPhonon 1.3, with our own scripts for the force constants", "known_error": "In our tests near 300 K, some in PBEsol, crystals that were too anharmonic for this method or had imaginary modes came out at 0.3 to 4 times the measured value."}, "notes": ["Those differ slightly, which adds to the error of any difference between the runs, and can by itself fail a check.", "Hf and Ti are ordered here on sites with like surroundings, over which a real sample may mix them at random. The conductivity is the ordered model's. Scattering by disorder is left out, so the disordered alloy's may be several times lower, above all where it mixes unlike masses.", "Wavevectors q are in the reciprocal axes of the conventional cell.", "The values leave out spin–orbit coupling.", "The remaining notes are on the crystal's structure and ground state.", "In our tests on five chlorides and bromides, the gap in r²SCAN with a U was up to 1.5 eV too narrow. We have tested no fluoride, whose gap may be several eV too narrow.", "r²SCAN+U can choose the wrong magnetic order, or give one to a crystal that really has none.", "With a U, an order of the d orbitals can distort a crystal far more than it really does."], "caution": "Some of these results are doubtful; see the notes after them.", "values": {}, "structure": {"cell": {"a": 5.86, "c": 14.165}, "sites": [["Hf", "3a", 0, 0, 0], ["Ti", "3b", 0, 0, 0.5], ["F", "18h", 0.1611, 0.8389, 0.0815]], "relaxed_in": "r²SCAN+U (U = 1.4 eV on Ti)", "starting_structure": "a calculated one from the Materials Cloud three-dimensional crystals database, as copied in the data set Massive Atomic Diversity"}, "ground_state": {"method": "r²SCAN+U", "program": "dft", "energy_above_hull_meV_per_atom": 33, "magnetic_order": "antiferromagnetic"}, "notes_on_the_results": {"notes": ["The conductivity isn't settled, since at 600 K the calculated widths of its phonons are on average 25.0% of their frequencies, counting none as over 100%, and we trust this perturbation theory only up to 8%. Without four-phonon scattering, whose calculated rates are unsure once they are so high, the mean width would be 10.6%. The fitted force constants give no imaginary phonon.", "The solution itself came to 0.86 W/(m K), as a mean over directions. That and the figures below may be far off, and count as no values. In our tests, crystals that were too anharmonic mostly came out at 0.4 to 0.9 times their measured conductivities, but CuI at 4 times. The force constants were fitted to the forces in 54 randomly displaced supercells, with Born charges found by perturbation theory with PBEsol+U, on the crystal as relaxed in that, with a U of 4 eV on Ti.", "By direction, the solution came to 0.85 W/(m K) in the plane of a and b, and 0.89 along c.", "The forces are those of the antiferromagnetic state that was calculated, at 0 K. Its spins or orbitals then have less symmetry than the crystal, so the fit averages the force constants over their domains, and misses the harmonic forces by 10.0%. Heat that the spins carry is left out, and so is their scattering of phonons. That scattering would lower the lattice's part, above all where the spins are disordered. In our test at 300 K, MnF₂, MnO and MnTe, and NiO and Fe₂O₃ with a U, came out at 0.7 to 1.4 times their measured conductivities, but Cr₂O₃ at 3.4 times.", "The heat capacity is 2.26 MJ/(m³ K). In displacements as large as classical thermal motion's, the cubic forces are 29% of the harmonic ones. The strongest bonds set that figure, which says little of a loosely held atom. Over all the modes, most of which carry little heat, the phonons' widths are on average 25.0% of their frequencies, and would be 10.6% without four-phonon scattering. Four-phonon collisions make 47% of the scattering of those that carry the heat.", "Half of the heat is carried by phonons below 70 cm⁻¹, and nine tenths below 277, in a spectrum that reaches 644 and whose widest gap runs from 331 to 469. Half is carried by free paths of over 0.77 nm, in modes that hold 5.6% of the heat capacity. Half is carried by phonons that are faster than 2.9 km/s, and half by those that live longer than 0.22 ps. These medians follow whichever modes still carry the heat, so more scattering can raise them.", "By frequency, in steps of 50 cm⁻¹ from zero, the shares of the heat are 24, 51, 4, 3, 6, 7 and 3%, with 3% above 350. By branch, counted from the lowest at each wavevector, the first 6 carry 20, 13, 22, 8, 5 and 8%, and the other 18 together 24%.", "These are the 8 modes with the largest shares of the heat on this mesh of 1,215 wavevectors, each with its number of equivalent wavevectors, its frequency, speed and lifetime, and their joint share: branch 6 at q = (1/9, 0, 0), ×6, 41 cm⁻¹, 6.3 km/s, 0.49 ps, 1.7%; branch 3 at q = (1/9, 0, 0), ×6, 24 cm⁻¹, 4.6 km/s, 0.57 ps, 0.9%; branch 1 at q = (1/3, 1/9, 0), ×12, 55 cm⁻¹, 4.3 km/s, 0.57 ps, 0.9%; branch 3 at q = (1/9, 2/9, 2/5), ×12, 52 cm⁻¹, 4.9 km/s, 0.39 ps, 0.8%; branch 1 at q = (1/9, 1/9, 1/5), ×12, 27 cm⁻¹, 4.4 km/s, 0.41 ps, 0.8%; branch 6 at q = (0, 1/9, 1/5), ×6, 57 cm⁻¹, 6.0 km/s, 0.28 ps, 0.7%; branch 1 at q = (2/9, 2/9, 1/5), ×12, 43 cm⁻¹, 3.0 km/s, 0.98 ps, 0.7%; branch 6 at q = (1/9, 0, 1/5), ×6, 42 cm⁻¹, 4.9 km/s, 0.33 ps, 0.7%. The modes nearest Γ also stand for the longer waves that the mesh misses, so their shares, and those of the lowest frequencies, depend on the mesh. The four-phonon rates are sampled at random, so the lifetime and share of a mode that is scattered mostly that way can be far off.", "It would be 104% higher without four-phonon scattering, the same with one isotope of each element, and 5% lower by relaxation times, which treat every collision as resisting the flow. The rise without four-phonon scattering is more than those collisions' share suggests, partly since it rests on modes with little other scattering, which are sampled coarsely. Tunnelling between modes gives 52% of it, or 0.45 W/(m K), which is left out of the shares of the heat above. In grains of 100 nm, whose walls scatter every phonon, it is 0.86 W/(m K), or 100% as much. Of the heat in those grains, tunnelling aside, half is carried below 70 cm⁻¹ and nine tenths below 278, and the lowest three branches carry 55%. With the bulk crystal's tunnelling, the conductivity within such a grain is 0.85 W/(m K) along a, 0.85 along b and 0.88 along c. Tunnelling isn't calculated again for the mean values without four-phonon scattering, with one isotope of each element and in grains, but is held at 0.45 W/(m K).", "By the fitted force constants, the lowest optical mode at Γ is 5 cm⁻¹, with 100% of its kinetic energy on F; and the lowest mode of the waves that double the cell, at q = (0, 1/2, 1), is 24 cm⁻¹, with 100% of its kinetic energy on F. Under 40 cm⁻¹ the fit can be off by tens of cm⁻¹, and can hide a weak instability.", "At 600 K its phonons are strongly damped. Heat then also shifts their frequencies, which is left out, and can change the value by a third or more.", "In its harmonic spectrum, by frozen waves, a mode at Γ or on the zone's boundary is too soft, beside the calculation's noise, to be sure of its frequency or that it's real.", "The remaining notes are on the crystal's structure and ground state.", "The crystal's structure is within 0.1 Å of space group Fm-3m.", "The crystal's relaxation began in space group Fm-3m with 8 atoms in the primitive cell, and didn't keep that symmetry."]}, "run_times": {"this_property": ["Drawing of randomly displaced supercells: 2 s on 4 vCPUs (AMD EPYC).", "r²SCAN+U single point, 55 runs (spin-polarised): from 49 s (48 atoms, 2×2×2 k-mesh) to 12 min (80 atoms, 6 k-points) on 16 vCPUs (AMD EPYC), summing to 3.1 h.", "r²SCAN+U single point (64 atoms, 6 k-points, spin-polarised): 7.2 min on 16 vCPUs (AMD EPYC).", "r²SCAN+U single point, 2 runs (80 atoms, spin-polarised): 29 min (6 k-points) and 53 min (2×2×2 k-mesh) on 32 vCPUs (Intel Xeon).", "r²SCAN+U single point, with its SCF unconverged, 2 runs (80 atoms, spin-polarised): 21 min (6 k-points) and 22 min (2×2×2 k-mesh) on 16 vCPUs (AMD EPYC).", "PBEsol+U single point, 4 runs (16 atoms, spin-polarised): from 10 s (24 k-points, light settings) to 20 s (32 k-points) on 4 vCPUs (AMD EPYC), summing to 61 s.", "PBEsol+U search for the lowest filling of the orbitals, 2 runs (16 atoms, 15 k-points, spin-polarised, light settings): 8 s to 1.9 min each on 4 vCPUs (AMD EPYC).", "PBEsol+U relaxation, 2 runs (16 atoms, spin-polarised): 15 s (160 k-points, 2 steps) and 17 s (32 k-points, 7 steps) on 16 vCPUs (AMD EPYC).", "PBEsol+U single point with band energies, 2 runs (16 atoms, 160 k-points, spin-polarised): 16 s (bands at 39 k-points) and 22 s (bands at 77 k-points) on 16 vCPUs (AMD EPYC).", "PBEsol+U DFPT permittivity and Born charges with their ground state (16 atoms, 32 k-points, spin-polarised): 84 s on 16 vCPUs (AMD EPYC).", "phono3py and FourPhonon, phonon Boltzmann transport with three-phonon scattering and randomly sampled four-phonon processes, after a fit of force constants to given forces (8 atoms, 1,215 three-phonon q-points): 3.2 min on 16 vCPUs (Intel Xeon).", "Together these used 109 vCPU-hours."]}}